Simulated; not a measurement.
{"formula": "Mg5Pt2Bi2", "space_group": "Cmce", "property": "optical response and colour of a metal", "method": {"name": "r²SCAN", "program": "dft", "known_error": "In our tests on 21 metals, its reflectance near 633 nm missed the measured one by 4 percentage points in the median, but by 19 to 28 in copper, TiN and AuAl₂, and in an earlier test by 38 in VN."}, "notes": ["The spectrum is that of independent particles, without local fields or spin–orbit coupling. The free electrons' damping isn't calculated, but taken as 0.1 eV. The transitions between bands are smeared by 0.1 eV, and their lifetimes, which would smooth peaks and dips, are left out.", "A reflectance is a flat surface's at normal incidence, and the colour is that of its mirror reflection in daylight. They and ε are means over polarisations. The film is free-standing and has that mean ε, and the sunlight is AM1.5G. The sphere is far smaller than the wavelength, and a value for a range is a mean over photon energy. The dip is the lowest clear local minimum from 390 to 750 nm, and its place is only rough.", "The lowest plasmon is taken as the first energy at which ε₁ rises through zero with an ε₂ under 2, or under 5 if that zero is sharp. The strongest peak of energy loss can lie far higher. Over 8 eV ε₁ often grazes zero, so the plasmon can be many eV wide, and another zero could have counted. Its energy hasn't been tested against measurement."], "values": {"unscreened_plasma_energy_of_free_electrons_eV": 3.24, "least_unscreened_plasma_energy_over_polarisations_eV": 3.08, "polarisation_of_plasmon_and_onset": "along a", "lowest_plasmon_eV": 12.43, "interband_onset_eV": null, "reflectance_percent": {"450 nm": 70, "550 nm": 69, "633 nm": 63, "650 nm": 64}, "permittivity_at_633_nm": {"ε1": -7.1, "ε2": 26}, "dip_in_reflectance": {"wavelength_nm": 620, "reflectance_percent": 63}, "interband_ε2": {"0.5 eV": 72, "0.75 eV": 70, "1 eV": 50, "1.25 eV": 47, "1.5 eV": 34, "2 eV": 26, "3 eV": 9.0, "5 eV": 4.3}, "plasmonic_quality_−ε1/ε2_at_633_nm": 0.27, "colour_CIELAB": {"L*": 86, "a*": -3, "b*": -2, "C*": 4}, "sunlight_absorbed_by_an_opaque_piece_percent": 33, "daylight_through_a_10_nm_film_percent": 16, "width_of_hyperbolic_range_eV": 0.0, "absorption_of_a_small_sphere_in_water_um2_per_um3": {"400 to 700 nm": 14, "700 to 1350 nm": 3.7}, "mean_interband_ε2_from_800_to_2500_nm": 54}, "structure": {"cell": {"a": 15.042, "b": 7.17, "c": 7.281}, "sites": [["Mg", "4a", 0, 0, 0], ["Mg", "16g", 0.1115, 0.1591, 0.3391], ["Pt", "8f", 0, 0.138, 0.6351], ["Bi", "8d", 0.2125, 0, 0]], "relaxed_in": "r²SCAN", "starting_structure": "a calculated one from the Alexandria database"}, "ground_state": {"method": "r²SCAN", "program": "dft", "energy_above_hull_meV_per_atom": 87, "magnetic_order": "none"}, "notes_on_the_results": {"notes": ["The free electrons' plasma energy is 3.24 eV (3.4 along a, 3.1 along b and 3.2 along c). The plasmon is given for light polarised along a, where the crystal conducts best. That polarisation's ε₁ first rises through zero at 0.99 eV, but with an ε₂ of 40 that is too damped to count as a plasmon. The lowest zero that is sharp, or has little loss, is the plasmon at 12.43 eV.", "For light polarised along a, the ε₂ of the transitions between bands is already over 1 at 0.3 eV, the lowest energy that is looked at, so no onset is given. A clear window, in which it stays under 1 just above the plasmon, is looked for only where the plasmon lies under 5 eV.", "The absorption of a small sphere of it in water has no strong, clear peak between 0.5 and 5 eV, but rises to 119 μm² per μm³ by 5 eV. The sphere's plasmon needs ε₁ near −3.5 and a small ε₂.", "From 0.38 eV to 0.77 eV, ε₁ is negative for one polarisation and positive for another, and that is the widest of several such stretches. But to count as hyperbolic it has to be larger in size than ε₂ in both, and no such range is 0.05 eV wide. Within that stretch it comes nearest at 0.65 eV, where ε is −19 + 70i along a, 13 + 86i along b and 23 + 85i along c."]}, "run_times": {"this_property": ["r²SCAN single point with independent-particle optics (18 atoms, 144 k-points, 36-point k-mesh for the optics, 249 bands, k·p interpolation between the k-points): 36 s on 16 vCPUs (AMD EPYC)."]}}